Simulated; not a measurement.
{"formula": "PdPt4Zn", "space_group": "P-1", "property": "electric field gradients and quadrupole couplings", "method": {"name": "r²SCAN", "program": "our DFT code", "known_error": "These runs use's own PAW data, which differ from the ground state's."}, "notes": ["The gradients are for atoms at rest. Vzz is the tensor's principal value of largest size. A coupling is the size of eQVzz/h, for the isotope's tabulated quadrupole moment Q (Stone, IAEA, INDC(NDS)-0833, 2021). A site's number counts its element's sites in the structure's order.", "Spin–orbit coupling is left out, which can move the gradients at and beside Pt. In our tests it moved some heavy elements' by next to nothing, and Bi's in Bi₂Se₃ by over half."], "caution": "Some of these results are doubtful; see the notes after them.", "values": {"sites": {"Pd": {"Vzz_1e21_V_per_m2": -2.32, "asymmetry": 0.73, "isotope": "105Pd", "quadrupole_coupling_size_MHz": 37.0, "highest_NQR_line_MHz": 10.2}, "Pt1": {"Vzz_1e21_V_per_m2": 1.81, "asymmetry": 0.41, "Vzz_axis": "towards a neighbouring Pt"}, "Pt2": {"Vzz_1e21_V_per_m2": 4.11, "asymmetry": 0.56, "Vzz_axis": "along a"}, "Pt3": {"Vzz_1e21_V_per_m2": -1.73, "asymmetry": 0.02, "Vzz_axis": "at 33° to its shortest bond (to Zn)"}, "Pt4": {"Vzz_1e21_V_per_m2": 3.17, "asymmetry": 0.97}, "Zn": {"Vzz_1e21_V_per_m2": -2.28, "asymmetry": 0.45, "isotope": "67Zn", "quadrupole_coupling_size_MHz": 6.71, "highest_NQR_line_MHz": 1.94}}}, "structure": {"cell": {"a": 4.765, "b": 4.812, "c": 8.289, "alpha": 90.56, "beta": 106.62, "gamma": 99.69}, "sites": [["Pd", "2i", 0.2497, 0.1237, 0.4575], ["Pt", "2i", 0.237, 0.6219, 0.2813], ["Pt", "2i", 0.2481, 0.1309, 0.1232], ["Pt", "2i", 0.252, 0.6235, 0.6278], ["Pt", "2i", 0.2629, 0.1359, 0.7979], ["Zn", "2i", 0.2503, 0.6346, 0.9552]], "relaxed_in": "r²SCAN", "starting_structure": "a calculated one from the Alexandria database"}, "ground_state": {"method": "r²SCAN", "program": "our DFT code", "energy_above_hull_meV_per_atom": 56, "magnetic_order": "none"}, "notes_on_the_results": {"notes": ["At Pt1, a coarser mesh of k-points changes the gradient by 9%.", "At Pt2, a coarser mesh of k-points changes the gradient by 6%.", "At Pt3, a coarser mesh of k-points changes the gradient by 17%.", "By Löwdin's projections in our DFT code, Pt1's d orbitals hold 9.04 electrons, and dxy + dx²−y² − (dxz + dyz)/2 − dz² is +0.10, with z along the axis of Vzz; Pt2's d orbitals hold 9.10 electrons, and dxy + dx²−y² − (dxz + dyz)/2 − dz² is +0.01, with z along the axis of Vzz; Pt4's d orbitals hold 9.08 electrons, and dxy + dx²−y² − (dxz + dyz)/2 − dz² is +0.02, with z along the axis of Vzz. These counts move charge from anions to cations, so they compare only between sites with like neighbours, and to about 0.03 electron. A positive imbalance makes Vzz more positive, but uneven p orbitals, which aren't counted, often outweigh it.", "The gradient at Pd, Pt1, Pt2, Pt3 and Pt4 is what is left of large parts that cancel. In our repeats of gradients over 0.3 × 10²¹ V/m² that passed our other checks, our DFT code's and VASP's sizes differed by over a quarter at 3 of 36 sites of Pd.", "At Pd and Zn, a coarser mesh of k-points may change the gradient by up to a quarter, or by 0.04 × 10²¹ V/m² where it is small.", "We haven't compared a gradient at Pt1, Pt2, Pt3 and Pt4 with measurement, so the known error doesn't cover it.", "Where the asymmetry is near 1, Vzz's sign and axis say little."]}, "run_times": {"this_property": ["Our DFT code, r²SCAN single point with electric field gradients (12 atoms, 1,232 k-points): 55 s on 16 vCPUs (Intel Xeon).", "Our DFT code, r²SCAN single point with electric field gradients on a coarser k-mesh as a check (12 atoms, 550 k-points): 64 s on 16 vCPUs (Intel Xeon).", "Our DFT code, r²SCAN single point (12 atoms, 550 k-points): 57 s on 16 vCPUs (Intel Xeon).", "Together these used 47 vCPU-minutes."]}}